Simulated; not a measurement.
{"material": "amorphous Ga₂O₃", "defect": "interstitial Na", "method": "These results are calculated by density functional theory, in the hybrid HSE06 unless a key names another functional. The film is modelled by 6 periodic cells, with no surface, which were chosen from 8 for a low energy and a wide gap. First the learned potential PET-MAD-S 1.6 quenched them from the melt at about 50 K/ps, with springs to keep hot anions from pairing. r²SCAN then aged each by keeping whichever of over 100 local disturbances lowered it, and r²SCAN+rVV10 relaxed it to zero stress. Plain r²SCAN then relaxed its atoms once more. Each site is a random hollow of a cell. The film only relaxes about the defect, and isn't melted or annealed with it, so an impurity that was there during growth may be bonded otherwise. The search can move the defect by a bond or more, and to another place at each charge. Our plane-wave PAW DFT code relaxed each charge at fixed volume and spin, first in r²SCAN (500 eV) from distorted starts and from the neighbouring charges' structures, and then in HSE06 (450 eV) from the best of those, at the k-point (¼, ¼, ¼), with Γ too for the band edges. Spin–orbit coupling and zero-point motion are left out. Charged cells have Kumagai and Oba's correction, and vertical levels that of Gake et al., both in our own code, with the film's dielectric constants from perturbation theory in r²SCAN, at Γ in one to three of its cells.", "known_error": "In our tests, mostly on vacancies, H and main-group guests in oxides and nitrides, a site's thermodynamic level in HSE06 moved by 0.05 eV in VASP at the same structures (root mean square), by 0.2 in a cell four times as large, and by 0.2 with 60% more starts, which moved a mean of six sites by 0.1. Most hardly moved, and a few by 1 eV or more. Those starts moved HSE06's vertical levels by 0.4 eV, and formation energies in both HSE06 and r²SCAN by 0.2, apart from two sites in Si₃N₄. Where we compared them, HSE06's gaps of such cells lay from about 1.5 eV under measured ones (SiO₂ and AlN) to about 1 over (Nb₂O₅), so whether a level near an edge is in a real film's gap isn't settled.", "check_against_measurements": "In HSE06, eleven vertical levels in amorphous oxides were 0.9 eV from measured absorption, photoemission and detrapping energies (root mean square), which misses our bar of 0.6, though an absorption also has the attraction that these leave out. The error in a change was 1.2 eV, against 2.1 for predicting none. HSE06's thermodynamic levels in two silicate glasses failed against redox potentials in melts: under 80% of pairs were in order, and changes were worse than predicting none. A melt compensates each charge and these cells don't, and the errors follow the defect's charge, by about 1 eV for each unit.", "definitions": "A level is the Fermi level at which two relaxed charges are equal in energy, whatever barrier lies between them. A vertical level keeps the atoms of its first charge, and has no attraction between electron and hole. Each method's edges are its own highest filled and lowest empty levels of the same cell with nothing added. They can be tail states, and they and the film's own traps can lie on the miscoordinated atoms that a fast quench leaves. U is the level at which a charge gains an electron less that at which it loses one. It is given only at sites where every carrier is on or beside the defect, and the spin on the Na changes in both steps with no bond between anions made or broken, so its mean needn't be the difference of the mean levels. A carrier counts as spread if under about half of it lies in a sphere of 15 atoms' volume. So small a cell can't hold a shallow, hydrogen-like state. A state with no unpaired electron is spin-restricted. Each method has its own state of each charge, which is the lowest that it found, except that one with a spread carrier has to be 0.7 eV lower to count, and one with a carrier trapped elsewhere 0.5 eV. Charges that weren't tried can be lower, as the film itself can trap further carriers. A bond is any contact within 0.45 Å of the covalent radii's sum that no third atom bridges at over 80°. Formation energies have the Fermi level at the method's own valence edge, and exchange atoms with bcc Na. They leave out what the glass itself gained, where undoing the defect shows a gain. If the Na held all the change, its formal valence would be the charge. An atom's spin or share is that in its Voronoi cell.", "charges_tried": ["+1", "0"], "site": "4 of 6", "place_angstrom": [2.17, 3.32, 6.86], "the_host_cells_atoms_by_number_of_bonds_in_r2scan": {"Ga": {"4": 15, "5": 23, "6": 4}, "O": {"3": 53, "4": 10}}, "structure_before_relaxing_made_from_the_r2scan_host": {"lattice_angstrom": [[10.569, -0.073, -0.268], [-0.071, 10.594, 0.08], [-0.266, 0.076, 10.57]], "positions_angstrom": {"Ga1": [5.75, 8.42, 4.75], "Ga2": [0.6, 3.63, 4.98], "Ga3": [1.84, 9.27, 3.07], "Ga4": [3.6, 7.51, 6.93], "Ga5": [6.19, 9.57, 7.2], "Ga6": [1.08, 9.78, 0.24], "Ga7": [9.38, 9.26, 2.07], "Ga8": [5.06, 2.81, 3.34], "Ga9": [3.12, 1.49, 0.92], "Ga10": [7.86, 6.61, 6.37], "Ga11": [5.91, 2.19, 6.37], "Ga12": [7.28, 0.48, 4.23], "Ga13": [10.01, 6.97, 4.43], "Ga14": [1.47, 3.83, 9.96], "Ga15": [7.93, 7.07, 0.19], "Ga16": [7.8, 3.69, 4.24], "Ga17": [5.35, 0.47, 9.79], "Ga18": [3.54, 5.74, 9.87], "Ga19": [9.54, 4.31, 1.7], "Ga20": [6.12, 4.52, 1.06], "Ga21": [9.98, 2.07, 9.99], "Ga22": [9.15, 9.82, 6.56], "Ga23": [0.94, 1.61, 7.55], "Ga24": [0.95, 8.21, 8.66], "Ga25": [3.84, 2.69, 8.31], "Ga26": [8.58, 10.05, 9.67], "Ga27": [7.16, 2.46, 9.34], "Ga28": [0.76, 6.53, 0.89], "Ga29": [4.34, 7.13, 2.34], "Ga30": [9.33, 5.62, 9.03], "Ga31": [4.71, 10.16, 2.38], "Ga32": [2.49, 4.43, 2.23], "Ga33": [7.83, 1.65, 1.48], "Ga34": [2.11, 6.01, 4.49], "Ga35": [7.45, 6.41, 3.06], "Ga36": [10.12, 1.03, 3.78], "Ga37": [4.97, 4.96, 5.73], "Ga38": [6.31, 5.44, 8.51], "Ga39": [8.95, 3.47, 7.28], "Ga40": [2.84, 1.27, 5.24], "Ga41": [1.12, 9.18, 5.79], "Ga42": [4.0, 8.6, 9.93], "O43": [0.43, -0.04, 6.88], "O44": [8.92, 7.64, 2.99], "O45": [-0.41, 0.32, 0.46], "O46": [7.54, 6.81, 8.97], "O47": [5.89, 4.25, 4.35], "O48": [6.12, 6.02, 6.78], "O49": [4.56, 4.07, 2.01], "O50": [2.29, 5.37, 0.38], "O51": [9.59, 3.0, 3.75], "O52": [5.73, 6.98, 3.63], "O53": [3.86, 1.63, 9.93], "O54": [7.19, 0.71, 10.33], "O55": [4.38, 1.34, 2.3], "O56": [2.17, 10.56, 1.52], "O57": [2.04, 2.95, 1.13], "O58": [0.43, 5.53, 5.16], "O59": [4.7, 8.76, 6.19], "O60": [2.31, 4.08, 4.12], "O61": [7.86, 4.58, 2.51], "O62": [4.3, 7.1, 0.54], "O63": [6.68, 6.37, 1.3], "O64": [6.91, 2.1, 3.29], "O65": [10.26, 9.3, 9.02], "O66": [3.53, 6.12, 5.72], "O67": [3.68, 8.76, 2.95], "O68": [2.22, 9.07, 9.74], "O69": [0.75, 8.31, 1.51], "O70": [6.37, 0.44, 5.93], "O71": [5.17, 9.58, 8.74], "O72": [8.52, 0.3, 2.54], "O73": [7.92, 9.82, 7.95], "O74": [8.43, 8.77, 0.51], "O75": [5.74, 1.76, 8.3], "O76": [0.14, 10.06, 3.44], "O77": [9.33, 5.82, 0.39], "O78": [2.75, 1.69, 7.1], "O79": [1.07, 1.89, 9.39], "O80": [8.8, 1.91, 8.52], "O81": [5.22, 4.94, 9.88], "O82": [4.89, 3.67, 7.04], "O83": [0.3, 6.75, 9.53], "O84": [6.77, 2.88, 0.52], "O85": [4.49, 2.01, 4.93], "O86": [3.97, 7.07, 8.64], "O87": [7.25, 8.35, 5.93], "O88": [0.05, 3.09, 6.8], "O89": [1.87, 8.08, 7.09], "O90": [2.86, 4.19, 8.85], "O91": [5.04, 9.78, 0.63], "O92": [2.44, 10.11, 4.85], "O93": [8.91, 0.4, 5.08], "O94": [0.57, 5.19, 2.26], "O95": [6.11, 9.78, 3.55], "O96": [9.38, 2.64, 0.97], "O97": [9.92, 8.24, 5.85], "O98": [7.6, 4.12, 8.68], "O99": [9.11, 5.48, 7.18], "O100": [8.26, 5.86, 4.7], "O101": [1.15, 1.82, 4.69], "O102": [10.25, 3.99, 9.39], "O103": [7.62, 3.04, 6.01], "O104": [1.25, 7.81, 4.33], "O105": [2.91, 6.18, 2.83], "Na106": [2.17, 3.32, 6.86]}}, "gap_in_hse06_ev": 3.67, "gap_in_r2scan_ev": 2.52, "levels": [{"charges": "+1/0", "above_valence_edge_in_hse06_ev": null, "below_conduction_edge_in_hse06_ev": null, "notes_on_hse06": ["Here there is no value, as a carrier is spread over the cell at charge 0."]}], "states_in_hse06": [{"charge": "+1", "unpaired_electrons": 0, "lowest_of_the_charges_tried_at_fermi_levels": "throughout the gap", "formation_energy_in_r2scan_ev": -4.3, "correction_included_in_hse06_ev": 0.3, "bonds_of_the_added_Na": "O at 2.29, O at 2.42, O at 2.46, O at 2.50, O at 2.51 Å", "unpaired_electrons_tried_in_either_method": [0], "starts": {"HSE06": 1, "r²SCAN": 6}, "largest_force_ev_per_angstrom": 0.034, "relaxed_positions_of_atoms_that_moved_over_0.15_angstrom": {"Na106": [0.99, 5.36, 7.43]}}, {"charge": "0", "unpaired_electrons": 1, "carriers": "some spread over the cell", "bonds_of_the_added_Na": "O at 2.29, O at 2.42, O at 2.47, O at 2.49, O at 2.51, O at 2.77 Å", "atoms_with_most_spin": [{"atom": "Ga10", "spin": 0.03, "from_the_added_atom_angstrom": 4.0, "bonds": "O at 1.86, O at 1.89, O at 1.90, O at 1.91 Å"}], "unpaired_electrons_tried_in_either_method": [1], "starts": {"HSE06": 2, "r²SCAN": 14}, "largest_force_ev_per_angstrom": 0.013, "relaxed_positions_of_atoms_that_moved_over_0.15_angstrom": {"Na106": [0.99, 5.36, 7.42]}}]}